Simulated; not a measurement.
{"formula": "Mg6ZnVO8", "space_group": "P4/mmm", "property": "orbital make-up of the electronic states", "method": {"name": "r²SCAN+U (U = 1 eV on V), with Löwdin's projections of the states", "program": "our DFT code", "known_error": "In our tests on eleven compounds of Cr to Ni, VASP's U, which acts on other orbitals than our DFT code's, gave the d states 1 to 9 points more of the valence edge, in one made the lowest empty state another band's, and moved the d states' centre up by up to 0.4 eV and the anion's p down by up to 0.6 in the five where those were compared, while another choice of orbitals often changes a share by 10 to 60% of itself."}, "notes": ["Our DFT code projects the states on free atoms' orbitals, made orthogonal by Löwdin's method, and our own script averages over energy, so counts and shares are approximate.", "A shell's centre is the mean energy of the middle 80% of its filled states, over all its element's atoms, and its marks are the means around their 10% and 90% points. Its count includes its share of the bonds, so a formally empty shell has one too.", "What a shell has below the lowest energy that is counted, as in the 2s bands of N, O and F, is left out, so its count can be short.", "In our tests against measurement (in arXiv:1505.05245 and arXiv:2007.11150), r²SCAN put the d states of Zn and Cd 1.6 to 3.2 eV too high.", "Energies are from the valence-band top, and states are counted down to −12 eV, or −17 for Zn 3d. A shell may have gaps between its marks, so its centre is a mean and needn't be a level. Weight in a distant band can pull a mark far out, and the centre too.", "The U lowers the filled states of the shell that it acts on and raises the empty ones, so these figures depend on its size.", "The shares of the highest filled and the lowest empty state are means over any states that are degenerate with them. Those within 0.3 eV can differ, since a flatter band nearby can outweigh that state.", "The remaining notes are on the crystal's structure and ground state.", "In our tests on oxides, the gap in r²SCAN with a U missed measured ones by 0.5 eV on average, and was about as often too wide as too narrow.", "r²SCAN+U can choose the wrong magnetic order, or give one to a crystal that really has none."], "caution": "Some of these results are doubtful; see the notes after them.", "values": {"filled_shells": {"Zn 3d": {"electrons_per_atom": 9.9, "centre_eV": -7.24, "lower_mark_eV": -8.1, "upper_mark_eV": -5.0}, "V 3d": {"electrons_per_atom": 3.6, "centre_eV": -1.23, "lower_mark_eV": -6.2, "upper_mark_eV": -0.1}, "O 2p": {"electrons_per_atom": 5.5, "centre_eV": -5.15, "lower_mark_eV": -7.3, "upper_mark_eV": -3.7}}, "shares_within_0.3_eV_of_the_valence_band_top_percent": {"V 3d": 87, "O 2p": 11, "the rest": 2}, "shares_within_0.3_eV_of_the_conduction_band_bottom_percent": {"O 2p": 7, "the rest": 92}, "shares_of_the_highest_filled_state_percent": {"V 3d": 85, "O 2p": 14, "the rest": 1}, "shares_of_the_lowest_empty_state_percent": {"O 2p": 4, "the rest": 96}}, "structure": {"cell": {"a": 4.236, "c": 8.457}, "sites": [["Mg", "1a", 0, 0, 0], ["Mg", "1c", 0.5, 0.5, 0], ["Mg", "4i", 0, 0.5, 0.2493], ["Zn", "1b", 0, 0, 0.5], ["V", "1d", 0.5, 0.5, 0.5], ["O", "2e", 0, 0.5, 0.5], ["O", "2f", 0, 0.5, 0], ["O", "2g", 0, 0, 0.2476], ["O", "2h", 0.5, 0.5, 0.2452]], "relaxed_in": "r²SCAN+U (U = 1 eV on V)", "starting_structure": "a calculated one from the Materials Project"}, "ground_state": {"method": "r²SCAN+U", "program": "our DFT code", "energy_above_hull_meV_per_atom": 54, "magnetic_order": "antiferromagnetic"}, "notes_on_the_results": {"notes": ["The rest of the states lies in shells that aren't named, such as most elements' outer s, or in no orbital, as between the atoms. At the conduction-band bottom it is so large that the named shells are a poor description. Most metals' empty p shells aren't projected on, so their neighbours' counts and shares take in part of that weight."]}, "run_times": {"this_property": ["Our DFT code, r²SCAN+U single point with density of states (32 atoms, 75 k-points, 700-point k-mesh for the density of states, spin-polarised): 69 s on 16 vCPUs (AMD EPYC)."]}}